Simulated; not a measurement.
{"formula": "Mg2Ag3Zn", "space_group": "Cmmm", "property": "Bader charges", "method": {"name": "r²SCAN, with Bader's analysis of the density", "program": "our DFT code", "known_error": "In our tests on over 100 crystals, our DFT code's and VASP's mean charges of an element differed by 0.01 e in the median, and by about 0.3 e at most, in perchlorates, where our DFT code's match a calculation with all the electrons."}, "notes": ["Sites are numbered by element in the order of the structure's list, and are given only where an element's atoms differ by 0.05 e or more.", "A Bader charge is not an oxidation state: in a salt it's usually smaller, and in an alloy it also counts how the atoms share the space.", "Our own script averages the atoms' charges, and gives any maximum of the density on a bond between two like atoms of a non-metal or metalloid to those atoms.", "Electrons between the atoms, as in an electride, count as an atom's unless the density has a maximum there."], "values": {"mean_charges_e": {"Mg": 1.56, "Ag": -1.11, "Zn": 0.2}, "charges_of_unlike_sites_e": {"Ag1": -0.78, "Ag2": -1.27}, "mean_basin_volumes_Å3": {"Mg": 6.2, "Ag": 25.4, "Zn": 14.4}}, "structure": {"cell": {"a": 4.605, "b": 13.759, "c": 3.245}, "sites": [["Mg", "4i", 0, 0.3289, 0], ["Ag", "2c", 0.5, 0, 0.5], ["Ag", "4j", 0, 0.1546, 0.5], ["Zn", "2a", 0, 0, 0]], "relaxed_in": "r²SCAN", "starting_structure": "a calculated one from the Alexandria database"}, "ground_state": {"method": "r²SCAN", "program": "our DFT code", "energy_above_hull_meV_per_atom": 11, "magnetic_order": "none"}, "run_times": {"this_property": ["Our DFT code, r²SCAN single point with Bader charges (6 atoms, 864 k-points): 19 s on 4 vCPUs (AMD EPYC)."]}}